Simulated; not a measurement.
{"material": "amorphous Ge₀.₇Si₀.₃O₂ on monolayer WSe₂", "family": "amorphous insulators on monolayer channels", "design": {"channel": "WSe2", "host": "Ge", "guest": "Si", "share": 0.3, "nitrogen": 0}, "what": "one periodic stack of amorphous Ge₀.₇Si₀.₃O₂ and monolayer WSe₂, with two interfaces", "formula": "W12Ge32H8O96Se24Si14", "method": "A stack is periodic, with one perfect trigonal prismatic sheet of 12 formula units between the two faces of a film of the insulator. The film was melted and quenched alone by the learned potential PET-MAD, with every mass set to 25 u, and four hydrogens on each face, which extra anions balance (two H₂O in an oxide). Restraints kept it within 21 Å, the anions apart, and each hydrogen on an anion near its face. That potential, with D3's dispersion, laid the sheet on the film and set the stack's height. Then r²SCAN+rVV10 relaxed its atoms for up to about eight steps at Γ, and r²SCAN at one other k-point lined up the sheet and the film's middle by the potentials at their atoms. The insulator's edges are medians over 6 cells of the glass alone, which PET-MAD quenched and r²SCAN relaxed. They are from PBE0 with 1/ε∞ of exact exchange, in one snapshot of PET-MAD's zero-point and 300 K vibrations. The sheet is cut from the 2H crystal, as r²SCAN+rVV10 relaxes that. Its edges are the free sheet's in HSE06, each moved as spin–orbit coupling moves r²SCAN's. The code is our DFT code, but for the crystal, the spin–orbit shifts and the glass's ε∞, which are VASP's. VASP is version 6.6.1, in our patched build r9 for the channel, and its unpatched build for the permittivity. Stacks and cells of the glass are tested by their structures, with limits of our own, and those that fail are left out of the means. A stack fails if its film flew apart in the melt, if its film is polarised, if it holds a molecule of N₂, or if it partly crystallised. A cell of the glass fails for either of the last two reasons, and also counts as partly crystallised if neighbouring cations' bond-order vectors q₆ overlap by over 0.5 on average. One with a bond between two anions is also run in r²SCAN on 2×2×2 k-points, and fails unless it has a gap of at least 0.5 eV there. Any that fail several tests are counted under only one. The method's own check against measurements was made without these tests. A film counts as polarised if its ions' formal charges, such as −2 for O, add up to a dipole of over 15 e Å, or if its potential varies by over 1 eV with depth. That potential is r²SCAN's at the atoms, less the bulk glass's, averaged over each of six layers 3 Å deep, and without the part that the two surfaces share in the median of this design's films.", "check_against_measurements": {"summary": "This method failed its check, against 20 barriers for holes by photoemission on MoS₂ and WS₂ of one or more layers. A change of insulator was 1.31 eV off (root mean square), where 0.5 was allowed and predicting no change gives 1.28. The values were 1.0 eV off, and the worst, one each of TiO₂ and ZnO, 2.5 eV. Three changes of channel on silica were 0.95 eV off, against 0.57. Six conduction edges by internal photoemission were from 0.4 eV too low to 1.4 eV too high. These figures are from before hydrogen was tethered to the anions in the melt. The channel's gap, which the barrier for electrons subtracts, is unchecked, as are the density, the permittivity and the bonds.", "properties": {}}, "caveats": ["A stack has a gap if r²SCAN gives it over 0.3 eV at its one k-point. The others are averaged in, and the mean is unsound if they are the majority.", "By our own rule, a cell is partly crystallised if its cations' strongest Bragg peak is over half a perfect crystal's. Glassy ones have 0.15 to 0.4 of it, and some lie between.", "The hybrid's gaps of these glasses can miss those of real films by about 2 eV either way. Silica's is 9.9 eV against a measured 8.9 (Afanas'ev and Stesmans, 2000).", "The quick quench leaves defects in some films, such as molecules of water, or silicon with under four anions."], "caution": "Some of these results are doubtful; see the notes after them.", "this_stack": {"electron_barrier_ev": -0.039, "hole_barrier_ev": 5.723, "r2scan_gap_at_one_k_point_ev": 1.274}, "mean_of_all_stacks": {"electron_barrier_ev": 0.354, "hole_barrier_ev": 5.329, "percent_with_a_gap": 100.0}, "stacks_in_the_mean": "9 of 16", "partly_crystallised": false, "strongest_bragg_peak_of_the_cations": 0.234, "closest_pair_across_without_hydrogen": {"atoms": "Se–O", "angstrom": 3.03}, "hydrogens_on_no_anion": 0, "oxygens_with_two_or_more_hydrogens": 1, "silicons_with_under_four_anions": 0, "quench_ps": 14.7, "structure_from_learned_potential": {"lattice_angstrom": [[11.424, 0.0, 0.0], [-5.712, 9.894, 0.0], [0.0, 0.0, 29.179]], "sites_fractional": [["W", 0.1807, 0.6712, 0.0569], ["Se", 0.8475, 0.3374, 0.0004], ["Se", 0.8479, 0.3378, 0.1142], ["W", 0.3474, 0.0049, 0.0577], ["Se", 0.014, 0.6708, 1.0], ["Se", 0.0144, 0.671, 0.1142], ["W", 0.1804, 0.1699, 0.0571], ["Se", 0.8477, 0.8367, 0.9998], ["Se", 0.8473, 0.8378, 0.1143], ["W", 0.3478, 0.504, 0.0569], ["Se", 0.015, 0.1716, 0.0002], ["Se", 0.0132, 0.1695, 0.1135], ["W", 0.5141, 0.837, 0.057], ["Se", 0.181, 0.504, 0.0001], ["Se", 0.1813, 0.5049, 0.1135], ["W", 0.5143, 0.3374, 0.0576], ["Se", 0.1808, 0.0034, 0.0004], ["Se", 0.1799, 0.0039, 0.1145], ["W", 0.6814, 0.6708, 0.0573], ["Se", 0.3477, 0.3365, 0.0002], ["Se", 0.3465, 0.3373, 0.1141], ["W", 0.8478, 0.0033, 0.0567], ["Se", 0.5147, 0.6706, 0.0002], ["Se", 0.5139, 0.6707, 0.114], ["W", 0.6811, 0.1711, 0.0577], ["Se", 0.3477, 0.8394, 0.0008], ["Se", 0.3473, 0.8372, 0.114], ["W", 0.8475, 0.5045, 0.0572], ["Se", 0.5151, 0.171, 0.0012], ["Se", 0.5146, 0.1709, 0.1148], ["W", 0.0136, 0.8371, 0.0573], ["Se", 0.6806, 0.5038, 0.0002], ["Se", 0.6811, 0.5045, 0.1145], ["W", 0.0143, 0.3375, 0.0572], ["Se", 0.6807, 0.0045, 0.0001], ["Se", 0.681, 0.0029, 0.1136], ["Ge", 0.4447, 0.7297, 0.4049], ["Ge", 0.064, 0.3337, 0.6592], ["O", 0.4485, 0.8391, 0.3611], ["O", 0.2414, 0.973, 0.4497], ["O", 0.0639, 0.4015, 0.4359], ["O", 0.7316, 0.9002, 0.6429], ["O", 0.3902, 0.7514, 0.5218], ["O", 0.0366, 0.1805, 0.6368], ["O", 0.4042, 0.5615, 0.2861], ["O", 0.9232, 0.5719, 0.2946], ["Si", 0.0776, 0.6173, 0.3126], ["O", 0.3558, 0.0308, 0.8174], ["O", 0.1602, 0.303, 0.2791], ["O", 0.9451, 0.3236, 0.8133], ["O", 0.0406, 0.746, 0.4961], ["O", 0.1628, 0.6904, 0.5722], ["Si", 0.2005, 0.0314, 0.4065], ["O", 0.7718, 0.6127, 0.7287], ["O", 0.9995, 0.2308, 0.5105], ["O", 0.2794, 0.6844, 0.7104], ["O", 0.5823, 0.2038, 0.5422], ["O", 0.4823, 0.9524, 0.5884], ["O", 0.9154, 0.8442, 0.7733], ["Ge", 0.6132, 0.9332, 0.3388], ["Ge", 0.5709, 0.3481, 0.5322], ["O", 0.6863, 0.793, 0.7353], ["O", 0.0589, 0.6095, 0.8622], ["O", 0.7067, 0.2075, 0.6279], ["O", 0.4262, 0.557, 0.574], ["O", 0.451, 0.8836, 0.2239], ["O", 0.8867, 0.2514, 0.2813], ["O", 0.5151, 0.4191, 0.4075], ["Ge", 0.2721, 0.9814, 0.8708], ["O", 0.0331, 0.3271, 0.1989], ["O", 0.3775, 0.0338, 0.2876], ["O", 0.226, 0.2553, 0.864], ["Ge", 0.0634, 0.3613, 0.7685], ["O", 0.3909, 0.0745, 0.728], ["O", 0.9902, 0.9326, 0.6285], ["Ge", 0.0239, 0.62, 0.5348], ["O", 0.3242, 0.7222, 0.813], ["O", 0.3767, 0.1113, 0.9086], ["Ge", 0.3769, 0.5757, 0.6283], ["O", 0.1127, 0.9729, 0.8667], ["O", 0.2921, 0.8901, 0.6599], ["O", 0.1401, 0.5392, 0.2825], ["O", 0.3642, 0.6897, 0.9104], ["O", 0.0823, 0.5379, 0.7691], ["O", 0.2126, 0.4445, 0.3621], ["O", 0.1714, 0.0436, 0.7663], ["O", 0.836, 0.9649, 0.556], ["Ge", 0.8308, 0.8722, 0.6039], ["Ge", 0.0749, 0.1012, 0.857], ["O", 0.695, 0.1171, 0.2099], ["O", 0.7899, 0.5059, 0.6455], ["O", 0.6657, 0.4684, 0.4885], ["O", 0.1346, 0.9779, 0.2738], ["O", 0.2191, 0.3801, 0.7799], ["O", 0.8719, 0.5667, 0.5619], ["O", 0.5669, 0.835, 0.4447], ["Ge", 0.5516, 0.6425, 0.3203], ["Si", 0.7229, 0.9211, 0.4277], ["O", 0.8689, 0.7814, 0.2581], ["Si", 0.015, 0.0018, 0.7626], ["Ge", 0.8383, 0.6638, 0.3027], ["Si", 0.3623, 0.8011, 0.6718], ["O", 0.4464, 0.4996, 0.8334], ["Si", 0.7608, 0.558, 0.5971], ["O", 0.6252, 0.4468, 0.8695], ["O", 0.4511, 0.1651, 0.6308], ["O", 0.961, 0.0659, 0.2349], ["O", 0.95, 0.0803, 0.8961], ["O", 0.9952, 0.4666, 0.5121], ["O", 0.6383, 0.8169, 0.3057], ["O", 0.6907, 0.6539, 0.8088], ["O", 0.4172, 0.3148, 0.5048], ["Ge", 0.5544, 0.1272, 0.5963], ["Si", 0.0575, 0.064, 0.6616], ["O", 0.8284, 0.0104, 0.466], ["O", 0.282, 0.9488, 0.5405], ["Ge", 0.9709, 0.4904, 0.8211], ["Ge", 0.0075, 0.2331, 0.2492], ["O", 0.5182, 0.1957, 0.3713], ["Ge", 0.8005, 0.3618, 0.6571], ["O", 0.1762, 0.7775, 0.3015], ["Ge", 0.7329, 0.4559, 0.752], ["Ge", 0.6146, 0.7983, 0.6835], ["Si", 0.2815, 0.9961, 0.7685], ["O", 0.2204, 0.4566, 0.5105], ["O", 0.9675, 0.4044, 0.6414], ["O", 0.7276, 0.013, 0.3837], ["O", 1.0, 0.0941, 0.8025], ["O", 0.2168, 0.9675, 0.3594], ["O", 0.5179, 0.8793, 0.6899], ["Si", 0.4367, 0.2813, 0.3785], ["Si", 0.2232, 0.9362, 0.3062], ["O", 0.0429, 0.9896, 0.4121], ["Si", 0.7642, 0.7256, 0.7611], ["Ge", 0.3288, 0.8293, 0.56], ["O", 0.9858, 0.0351, 0.7117], ["Ge", 0.2739, 0.4117, 0.8381], ["O", 0.5767, 0.3997, 0.7805], ["O", 0.1927, 0.832, 0.7603], ["O", 0.1941, 0.4894, 0.8631], ["O", 0.6161, 0.0564, 0.3047], ["Ge", 0.4965, 0.194, 0.3104], ["Ge", 0.1535, 0.921, 0.5014], ["O", 0.6621, 0.5784, 0.3107], ["Si", 0.0675, 0.386, 0.492], ["O", 0.9275, 0.7522, 0.3522], ["O", 0.2807, 0.6367, 0.4251], ["Ge", 0.2429, 0.6719, 0.8688], ["O", 0.9275, 0.9887, 0.3267], ["O", 0.7599, 0.6986, 0.5991], ["O", 0.0055, 0.2914, 0.7163], ["O", 0.3492, 0.7151, 0.6254], ["Ge", 0.9159, 0.8879, 0.3743], ["O", 0.833, 0.4973, 0.8023], ["O", 0.2129, 0.1038, 0.6681], ["Ge", 0.9441, 0.0574, 0.5108], ["O", 0.0748, 0.0182, 0.5117], ["Si", 0.1535, 0.5126, 0.3975], ["Ge", 0.3365, 0.0592, 0.6709], ["O", 0.7671, 0.8169, 0.4055], ["O", 0.7599, 0.3476, 0.7169], ["O", 0.498, 0.6276, 0.3771], ["O", 0.2578, 0.8328, 0.8899], ["Ge", 0.7183, 0.1815, 0.2652], ["O", 0.0783, 0.575, 0.3662], ["O", 0.6381, 0.2779, 0.2742], ["O", 0.5112, 0.628, 0.6669], ["Ge", 0.2344, 0.4642, 0.303], ["O", 0.237, 0.4386, 0.6525], ["Ge", 0.9715, 0.953, 0.273], ["O", 0.4818, 0.5849, 0.4769], ["O", 0.4213, 0.2975, 0.3226], ["Ge", 0.3784, 0.5926, 0.5207], ["O", 0.6099, 0.4386, 0.5833], ["Ge", 0.2317, 0.7043, 0.7645], ["Ge", 0.5131, 0.4516, 0.4657], ["O", 0.2921, 0.1936, 0.4037], ["Si", 0.584, 0.4981, 0.8231], ["H", 0.4193, 0.9224, 0.2471], ["H", 0.4469, 0.8058, 0.2383], ["H", 0.6112, 0.0285, 0.2103], ["H", 0.0534, 0.4166, 0.2082], ["H", 0.9004, 0.1205, 0.8834], ["H", 0.4262, 0.196, 0.8924], ["H", 0.627, 0.4934, 0.8972], ["H", 0.406, 0.7822, 0.9206]]}, "structure_after_r2scan": {"lattice_angstrom": [[11.424, 0.0, 0.0], [-5.712, 9.894, 0.0], [0.0, 0.0, 29.179]], "sites_fractional": [["W", 0.226, 0.6775, 0.0529], ["Se", 0.8931, 0.344, 0.9957], ["Se", 0.8925, 0.3452, 0.1098], ["W", 0.3933, 0.0129, 0.0533], ["Se", 0.06, 0.6781, 0.9954], ["Se", 0.0593, 0.6772, 0.1101], ["W", 0.2267, 0.1777, 0.0529], ["Se", 0.8934, 0.8446, 0.9953], ["Se", 0.8926, 0.8447, 0.1101], ["W", 0.3929, 0.5115, 0.0529], ["Se", 0.0612, 0.1788, 0.9958], ["Se", 0.0599, 0.1767, 0.1098], ["W", 0.5605, 0.8449, 0.053], ["Se", 0.2256, 0.5105, 0.9957], ["Se", 0.2264, 0.5114, 0.1103], ["W", 0.5599, 0.3447, 0.0529], ["Se", 0.2253, 0.01, 0.9961], ["Se", 0.2257, 0.011, 0.1104], ["W", 0.7262, 0.6783, 0.0527], ["Se", 0.3932, 0.3448, 0.9956], ["Se", 0.3931, 0.3447, 0.1101], ["W", 0.8936, 0.0112, 0.0525], ["Se", 0.5592, 0.678, 0.9955], ["Se", 0.5597, 0.678, 0.1101], ["W", 0.726, 0.1777, 0.0531], ["Se", 0.3937, 0.8469, 0.9968], ["Se", 0.3931, 0.8449, 0.11], ["W", 0.8931, 0.5117, 0.0525], ["Se", 0.5602, 0.1782, 0.9958], ["Se", 0.56, 0.1787, 0.1105], ["W", 0.0591, 0.8438, 0.053], ["Se", 0.726, 0.5115, 0.9954], ["Se", 0.7267, 0.5118, 0.1099], ["W", 0.0599, 0.3443, 0.0531], ["Se", 0.7266, 0.0116, 0.9955], ["Se", 0.7274, 0.0111, 0.11], ["Ge", 0.4388, 0.7255, 0.4067], ["Ge", 0.0446, 0.3346, 0.6596], ["O", 0.4432, 0.8326, 0.3619], ["O", 0.2358, 0.9687, 0.4562], ["O", 0.0591, 0.3956, 0.4378], ["O", 0.7085, 0.8922, 0.6426], ["O", 0.378, 0.7509, 0.5234], ["O", 0.0193, 0.1822, 0.637], ["O", 0.3987, 0.5497, 0.2891], ["O", 0.9153, 0.5619, 0.2979], ["Si", 0.0703, 0.6082, 0.3148], ["O", 0.3444, 0.033, 0.8151], ["O", 0.1505, 0.2937, 0.2823], ["O", 0.9315, 0.3279, 0.8141], ["O", 0.0227, 0.7435, 0.5005], ["O", 0.1483, 0.6784, 0.5732], ["Si", 0.1952, 0.0201, 0.4107], ["O", 0.7702, 0.6197, 0.7318], ["O", 0.9888, 0.2287, 0.5131], ["O", 0.2578, 0.6839, 0.7089], ["O", 0.5718, 0.2046, 0.543], ["O", 0.4744, 0.9535, 0.5891], ["O", 0.9042, 0.8541, 0.7752], ["Ge", 0.6087, 0.9253, 0.3395], ["Ge", 0.5577, 0.347, 0.5328], ["O", 0.6732, 0.7914, 0.7361], ["O", 0.0493, 0.6246, 0.8604], ["O", 0.6886, 0.2071, 0.6307], ["O", 0.4156, 0.559, 0.5753], ["O", 0.4531, 0.8804, 0.2243], ["O", 0.8827, 0.2518, 0.2796], ["O", 0.5022, 0.4121, 0.4083], ["Ge", 0.2699, 0.9955, 0.8704], ["O", 0.0367, 0.3087, 0.1969], ["O", 0.3714, 0.0226, 0.2922], ["O", 0.2172, 0.2695, 0.8626], ["Ge", 0.0462, 0.3655, 0.7687], ["O", 0.3763, 0.0761, 0.7262], ["O", 0.9712, 0.9322, 0.6304], ["Ge", 0.0084, 0.6132, 0.5367], ["O", 0.309, 0.7328, 0.81], ["O", 0.3841, 0.1288, 0.9048], ["Ge", 0.361, 0.5758, 0.6288], ["O", 0.1112, 0.9892, 0.8662], ["O", 0.279, 0.8923, 0.658], ["O", 0.1362, 0.5333, 0.2854], ["O", 0.3613, 0.6961, 0.9038], ["O", 0.0602, 0.5411, 0.7681], ["O", 0.21, 0.44, 0.3645], ["O", 0.1606, 0.0522, 0.7653], ["O", 0.8215, 0.963, 0.5571], ["Ge", 0.8133, 0.8693, 0.605], ["Ge", 0.0673, 0.1135, 0.8579], ["O", 0.6942, 0.1126, 0.2098], ["O", 0.7697, 0.5054, 0.6474], ["O", 0.6524, 0.4683, 0.4893], ["O", 0.1297, 0.9763, 0.282], ["O", 0.2042, 0.3886, 0.7779], ["O", 0.8553, 0.553, 0.5642], ["O", 0.5595, 0.8314, 0.4469], ["Ge", 0.5458, 0.634, 0.3229], ["Si", 0.7156, 0.9163, 0.4298], ["O", 0.8659, 0.7748, 0.2631], ["Si", 0.0042, 0.0111, 0.7636], ["Ge", 0.8327, 0.655, 0.3066], ["Si", 0.347, 0.8029, 0.6722], ["O", 0.4321, 0.5161, 0.8286], ["Si", 0.7454, 0.5548, 0.5978], ["O", 0.5905, 0.44, 0.8692], ["O", 0.4329, 0.1647, 0.6289], ["O", 0.952, 0.0557, 0.2397], ["O", 0.9404, 0.0888, 0.8963], ["O", 0.9809, 0.4634, 0.5112], ["O", 0.6328, 0.8074, 0.3074], ["O", 0.6823, 0.6582, 0.8107], ["O", 0.4039, 0.313, 0.5054], ["Ge", 0.5404, 0.1268, 0.597], ["Si", 0.0409, 0.0665, 0.6622], ["O", 0.8228, 0.0107, 0.4671], ["O", 0.263, 0.9398, 0.5474], ["Ge", 0.9582, 0.4946, 0.8231], ["Ge", 0.0024, 0.2263, 0.2494], ["O", 0.5152, 0.1913, 0.3737], ["Ge", 0.782, 0.3625, 0.6594], ["O", 0.1663, 0.7686, 0.3043], ["Ge", 0.7201, 0.4593, 0.755], ["Ge", 0.5969, 0.7954, 0.6856], ["Si", 0.2668, 0.9995, 0.7672], ["O", 0.207, 0.4549, 0.5145], ["O", 0.9476, 0.4047, 0.6418], ["O", 0.7207, 0.0048, 0.3851], ["O", 0.9922, 0.1058, 0.8029], ["O", 0.2147, 0.9514, 0.3655], ["O", 0.5009, 0.877, 0.6919], ["Si", 0.4287, 0.2718, 0.3802], ["Si", 0.2177, 0.9274, 0.3112], ["O", 0.0372, 0.9765, 0.4163], ["Si", 0.7559, 0.7305, 0.7632], ["Ge", 0.3162, 0.8223, 0.5644], ["O", 0.9715, 0.0403, 0.7124], ["Ge", 0.2605, 0.4235, 0.8363], ["O", 0.5606, 0.4072, 0.7799], ["O", 0.1736, 0.8365, 0.7571], ["O", 0.1768, 0.5004, 0.8587], ["O", 0.6154, 0.0508, 0.3059], ["Ge", 0.491, 0.1845, 0.3126], ["Ge", 0.141, 0.917, 0.5064], ["O", 0.6563, 0.5697, 0.3149], ["Si", 0.0562, 0.3829, 0.4938], ["O", 0.9184, 0.7401, 0.3571], ["O", 0.2747, 0.6324, 0.427], ["Ge", 0.2342, 0.6857, 0.8671], ["O", 0.9177, 0.978, 0.3319], ["O", 0.7498, 0.6978, 0.5976], ["O", 0.9867, 0.2934, 0.7165], ["O", 0.3395, 0.7207, 0.6247], ["Ge", 0.908, 0.8768, 0.3787], ["O", 0.8118, 0.4893, 0.8064], ["O", 0.1968, 0.1062, 0.6666], ["Ge", 0.9339, 0.0556, 0.5129], ["O", 0.0649, 0.0171, 0.5162], ["Si", 0.1485, 0.5067, 0.3994], ["Ge", 0.3196, 0.0606, 0.6698], ["O", 0.7602, 0.8098, 0.4104], ["O", 0.744, 0.3501, 0.7189], ["O", 0.4946, 0.6241, 0.38], ["O", 0.2513, 0.8446, 0.8892], ["Ge", 0.7123, 0.1744, 0.2649], ["O", 0.0711, 0.5668, 0.3686], ["O", 0.6302, 0.2684, 0.2761], ["O", 0.4905, 0.6254, 0.669], ["Ge", 0.2278, 0.4558, 0.305], ["O", 0.2169, 0.4411, 0.6514], ["Ge", 0.9653, 0.9465, 0.278], ["O", 0.4654, 0.58, 0.4775], ["O", 0.4117, 0.2849, 0.3244], ["Ge", 0.3659, 0.592, 0.5218], ["O", 0.5939, 0.4377, 0.5837], ["Ge", 0.2096, 0.7067, 0.763], ["Ge", 0.4994, 0.4486, 0.4658], ["O", 0.2858, 0.1821, 0.4063], ["Si", 0.5656, 0.5038, 0.8229], ["H", 0.4168, 0.9091, 0.2491], ["H", 0.4518, 0.7999, 0.235], ["H", 0.6085, 0.0256, 0.208], ["H", 0.0231, 0.3855, 0.1985], ["H", 0.8775, 0.1104, 0.8818], ["H", 0.4342, 0.2119, 0.8875], ["H", 0.5933, 0.4817, 0.8982], ["H", 0.4033, 0.7838, 0.9185]]}, "definitions": "The barrier for holes is the channel's valence edge less the insulator's, and that for electrons is the insulator's conduction edge less the channel's. By our own rule, the glass's valence edge passes over one filled level for every 20 anions, which in oxides usually puts it 0.2 to 0.7 eV under the highest, and with nitrogen can put it further. Its conduction edge passes over up to as many empty levels that are spread over fewer than ten atoms.", "notes_on_the_results": {"caveats": ["The barriers rest on the dipoles of the film's faces, which the potential and the assumed amount of hydrogen set, and the standard errors leave that out. The potential feels no long-range field, and nothing keeps a film unpolarised. So a stack's barriers are for the film's middle, between faces whose own can differ by up to 1 eV in the stacks that count. An insulator that is grown on a sheet may meet it quite differently, and its screening of the sheet's gap isn't included."]}, "run_times": ["r²SCAN and HSE06 on the channel in our DFT code, 2 runs (3 to 12 atoms): 24 to 45 s each on 16 vCPUs (AMD EPYC, Intel Xeon).", "melt, quench and vibrations of the glass with PET-MAD, 6 runs (111 atoms): 1,515 to 1,641 s each on 4 vCPUs (AMD EPYC).", "r²SCAN relaxation of the glass in our DFT code, 6 runs (111 atoms): 100 to 684 s each on 16 vCPUs (AMD EPYC).", "levels of the glass in our DFT code, once with HSE06 and twice with dielectric-dependent PBE0, 6 runs (111 atoms): 326 to 715 s each on 16 vCPUs (AMD EPYC, Intel Xeon).", "melt and quench of the film with PET-MAD, 16 runs (150 atoms): 1,009 to 2,237 s each on 4 vCPUs (AMD EPYC, Intel Xeon).", "relaxation of the sheet on the film with PET-MAD and D3, 16 runs (186 atoms): 239 to 808 s each on 4 vCPUs (AMD EPYC, Intel Xeon).", "r²SCAN+rVV10 relaxation of the stack in our DFT code, 16 runs (186 atoms): 89 to 171 s each on 16 vCPUs (AMD EPYC, Intel Xeon)."]}